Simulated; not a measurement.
{"formula": "Ti3RuCu2", "space_group": "P4/mmm", "property": "plasma frequency and Fermi velocity", "method": {"name": "r²SCAN", "program": "The DFT code and BoltzTraP2 26.3.1", "known_error": "In our tests on 28 metals, its plasma frequencies missed the measured ones by 13% in the median and were mostly too high, most of all in the magnets Fe and FeSn, at 1.7 and 2.6 times the measured."}, "notes": ["BoltzTraP2 interpolated the bands from 528 irreducible k-points. The sums over the Fermi surface are at 300 K, without spin–orbit coupling. The plasma frequency is Drude's, unscreened. All electrons are taken to have one mean free path λ, which isn't calculated. Correlations that make electrons heavier are left out.", "These are the figures of the magnetic order that is given, and can change much with that order.", "The remaining notes are on the crystal's structure and ground state.", "r²SCAN can give a metal moments that are too large, or that the real one lacks, and can choose the wrong order."], "caution": "The crystal's structure or ground state is in some doubt; see the notes after the results.", "structure": {"cell": {"a": 3.072, "c": 9.137}, "sites": [["Ti", "1a", 0, 0, 0], ["Ti", "2g", 0, 0, 0.3334], ["Ru", "1d", 0.5, 0.5, 0.5], ["Cu", "2h", 0.5, 0.5, 0.1753]], "relaxed_in": "r²SCAN", "starting_structure": "a calculated one from the Alexandria database"}, "values": {"plasma_frequency_eV": 3.65, "rms_fermi_velocity_1e5_m_per_s": 3.52, "resistivity_times_mean_free_path_1e-16_ohm_m2": 13.7, "lowest_plasma_frequency_eV": 2.49, "highest_plasma_frequency_eV": 4.11, "resistivity_times_mean_free_path_along_best_axis_1e-16_ohm_m2": 10.7, "resistivity_times_mean_free_path_along_worst_axis_1e-16_ohm_m2": 31.8, "spin_polarisation_of_current_percent": -29}, "ground_state": {"method": "r²SCAN", "program": "dft", "energy_above_hull_meV_per_atom": 56, "magnetic_order": "ferromagnetic", "kind_of_order_is_decided_in_this_method": false}, "notes_on_the_results": {"notes": ["The plasma frequency is 4.11 eV in the ab plane and 2.49 along c, with a root mean square of 3.65.", "The resistivity times λ is 10.7 × 10⁻¹⁶ Ω m² in the ab plane and 31.8 along c, with a harmonic mean of 13.7.", "The mean plasma frequency is 2.18 eV for the majority spin and 2.93 eV for the minority spin, which add in squares. In these sums the two spins have 0.28 and 0.32 states per eV and atom, with root-mean-square velocities of 3.08 and 3.86 × 10⁵ m/s. With one relaxation time, the current's spin polarisation is 29%, in favour of the minority spin.", "The remaining notes are on the crystal's structure and ground state.", "The magnetic order is undecided, since the lowest states are too close to rank with confidence."]}, "run_times": {"this_property": ["r²SCAN single point with band energies (6 atoms, 1,024 k-points, bands at 98 k-points, spin-polarised): 22 s on 4 vCPUs (AMD EPYC).", "r²SCAN single point with band energies, 4 runs (6 atoms, 1,024 k-points, spin-polarised): from 11 s (bands at 216 k-points) to 18 s (bands at 320 k-points) on 16 vCPUs (AMD EPYC), summing to 57 s.", "BoltzTraP2, band interpolation and Boltzmann transport, 3 runs (6 atoms, 11 bands): from 7 s (216 irreducible k-points) to 8 s (98 irreducible k-points) on 4 vCPUs (AMD EPYC), summing to 22 s.", "Together these used 18 vCPU-minutes."]}}